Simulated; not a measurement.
{"material": "amorphous ZrO₂", "defect": "Re in place of Zr", "method": "These results are calculated by density functional theory, in the hybrid HSE06 unless a key names another functional. The film is modelled by 6 periodic cells, with no surface, which were chosen from 12 for a low energy and a wide gap. First the learned potential PET-MAD-S 1.6 quenched them from the melt at about 70 K/ps, with springs to keep hot anions from pairing. r²SCAN then aged each by keeping whichever of over 100 local disturbances lowered it, and r²SCAN+rVV10 relaxed it to zero stress. Plain r²SCAN then relaxed its atoms once more. Each site is a random Zr atom of a cell. The film only relaxes about the defect, and isn't melted or annealed with it, so an impurity that was there during growth may be bonded otherwise. Our plane-wave PAW DFT code relaxed each charge at fixed volume and spin, first in r²SCAN (500 eV) from distorted starts and from the neighbouring charges' structures, and then in HSE06 (450 eV) from the best of those, at Γ. Spin–orbit coupling and zero-point motion are left out. Charged cells have Kumagai and Oba's correction, and vertical levels that of Gake et al., both in our own code, with the film's dielectric constants from perturbation theory in r²SCAN, at Γ in one to three of its cells.", "known_error": "In our tests, mostly on vacancies, H and main-group guests in oxides and nitrides, a site's thermodynamic level in HSE06 moved by 0.05 eV in VASP at the same structures (root mean square), by 0.2 in a cell four times as large, and by 0.2 with 60% more starts, which moved a mean of six sites by 0.1. Most hardly moved, and a few by 1 eV or more. Those starts moved HSE06's vertical levels by 0.4 eV, and formation energies in both HSE06 and r²SCAN by 0.2, apart from two sites in Si₃N₄. Where we compared them, HSE06's gaps of such cells lay from about 1.5 eV under measured ones (SiO₂ and AlN) to about 1 over (Nb₂O₅), so whether a level near an edge is in a real film's gap isn't settled.", "check_against_measurements": "In HSE06, eleven vertical levels in amorphous oxides were 0.9 eV from measured absorption, photoemission and detrapping energies (root mean square), which misses our bar of 0.6, though an absorption also has the attraction that these leave out. The error in a change was 1.2 eV, against 2.1 for predicting none. HSE06's thermodynamic levels in two silicate glasses failed against redox potentials in melts: under 80% of pairs were in order, and changes were worse than predicting none. A melt compensates each charge and these cells don't, and the errors follow the defect's charge, by about 1 eV for each unit.", "definitions": "A level is the Fermi level at which two relaxed charges are equal in energy, whatever barrier lies between them. A vertical level keeps the atoms of its first charge, and has no attraction between electron and hole. Each method's edges are its own highest filled and lowest empty levels of the same cell with nothing added. They can be tail states, and they and the film's own traps can lie on the miscoordinated atoms that a fast quench leaves. U is the level at which a charge gains an electron less that at which it loses one. It is given only at sites where every carrier is on or beside the defect, and the spin on the Re changes in both steps with no bond between anions made or broken, so its mean needn't be the difference of the mean levels. A carrier counts as spread if under about half of it lies in a sphere of 15 atoms' volume. So small a cell can't hold a shallow, hydrogen-like state. A state with no unpaired electron is spin-restricted. Each method has its own state of each charge, which is the lowest that it found, except that one with a spread carrier has to be 0.7 eV lower to count, and one with a carrier trapped elsewhere 0.5 eV. Charges that weren't tried can be lower, as the film itself can trap further carriers. A bond is any contact within 0.45 Å of the covalent radii's sum that no third atom bridges at over 80°. Formation energies have the Fermi level at the method's own valence edge, and exchange atoms with hcp Re and ω-Zr. They leave out what the glass itself gained, where undoing the defect shows a gain. If the Re held all the change, its formal valence would be the charge plus 4. An atom's spin or share is that in its Voronoi cell.", "charges_tried": ["+3", "+2", "+1", "0", "−1"], "site": "5 of 6", "place_angstrom": [3.67, 3.69, 4.51], "bonds_of_the_Zr_that_was_there_in_r2scan": "O at 2.02, O at 2.10, O at 2.15, O at 2.23, O at 2.23, O at 2.26, O at 2.37 Å", "the_host_cells_atoms_by_number_of_bonds_in_r2scan": {"O": {"2": 2, "3": 42, "4": 27, "5": 1}, "Zr": {"5": 1, "6": 13, "7": 16, "8": 6}}, "structure_before_relaxing_made_from_the_r2scan_host": {"lattice_angstrom": [[11.204, 0.225, 0.148], [0.222, 10.818, -0.21], [0.147, -0.21, 11.094]], "positions_angstrom": {"O1": [10.89, 10.2, 6.5], "O2": [0.36, 4.47, 8.98], "O3": [2.7, 1.7, 4.26], "O4": [1.97, 10.28, 7.81], "O5": [10.08, 2.82, 10.54], "O6": [5.48, 2.83, 4.78], "O7": [5.04, 0.45, 3.21], "O8": [6.17, 8.89, 4.09], "O9": [1.92, 9.09, 10.5], "O10": [4.14, 3.15, 9.76], "O11": [0.84, 1.11, 2.37], "O12": [7.77, 1.85, 2.73], "O13": [2.63, 1.55, 0.39], "O14": [1.19, 3.8, 0.32], "O15": [4.67, 7.08, 9.78], "O16": [3.24, 2.9, 6.46], "O17": [1.28, 7.68, 4.29], "O18": [2.52, 5.21, 7.84], "O19": [7.47, 0.06, 6.06], "O20": [2.7, 5.44, 1.47], "O21": [10.28, 1.81, 4.56], "O22": [6.87, 7.38, 0.7], "O23": [0.3, 4.13, 6.04], "O24": [10.19, 2.56, 7.76], "O25": [10.8, 9.93, 1.43], "O26": [4.38, 7.54, 1.71], "O27": [7.12, 6.85, 3.22], "O28": [11.03, 7.25, 10.78], "O29": [4.79, 0.23, 5.97], "O30": [9.69, 4.94, 4.52], "O31": [9.7, 10.87, 9.05], "O32": [9.7, 5.46, 0.85], "O33": [10.07, 2.91, 2.05], "O34": [9.14, 7.84, 1.9], "O35": [2.51, 10.11, 5.38], "O36": [2.15, 5.13, 4.26], "O37": [9.0, 8.88, 10.55], "O38": [9.23, 0.97, 0.76], "O39": [6.36, 2.26, 7.9], "O40": [8.51, 8.19, 6.68], "O41": [6.8, 10.05, 9.03], "O42": [8.43, 10.26, 3.4], "O43": [9.81, 7.74, 4.38], "O44": [4.18, 0.34, 8.48], "O45": [7.2, 5.64, 5.64], "O46": [0.42, 6.78, 6.59], "O47": [3.89, 7.79, 4.62], "O48": [4.35, 9.53, 10.66], "O49": [1.83, 1.82, 8.64], "O50": [10.95, 10.18, 3.94], "O51": [1.6, 7.66, 1.62], "O52": [2.91, 10.03, 2.82], "O53": [8.48, 4.42, 7.31], "O54": [7.82, 2.66, 5.45], "O55": [4.72, 5.53, 3.45], "O56": [4.66, 5.13, 5.95], "O57": [5.74, 7.42, 6.9], "O58": [7.32, 7.23, 9.29], "O59": [0.99, 1.46, 6.32], "O60": [2.79, 7.69, 7.61], "O61": [0.53, 0.34, 10.2], "O62": [7.14, 1.96, 10.75], "O63": [0.31, 8.46, 8.47], "O64": [6.81, 9.99, 0.74], "O65": [9.6, 6.25, 8.82], "O66": [7.54, 4.67, 2.09], "O67": [2.15, 6.25, 10.26], "O68": [5.98, 4.94, 8.21], "O69": [3.77, 3.03, 2.38], "O70": [11.19, 6.23, 2.79], "O71": [7.97, 4.44, 10.28], "O72": [5.27, 4.54, 0.44], "Zr73": [6.42, 3.89, 6.37], "Zr74": [3.07, 7.94, 0.08], "Zr75": [6.74, 1.24, 4.27], "Zr76": [5.82, 5.89, 1.76], "Zr77": [6.13, 8.51, 10.31], "Zr78": [9.62, 4.12, 9.04], "Zr79": [8.42, 3.24, 0.89], "Zr80": [3.2, 1.03, 2.34], "Zr81": [0.26, 2.06, 0.53], "Zr82": [7.96, 0.06, 10.62], "Zr83": [11.11, 0.8, 8.26], "Zr84": [11.08, 8.49, 2.81], "Zr85": [0.84, 6.49, 8.65], "Zr86": [8.92, 6.85, 10.73], "Zr87": [10.99, 9.47, 10.43], "Zr88": [6.07, 3.49, 9.68], "Zr89": [9.68, 0.8, 2.75], "Zr90": [4.27, 6.28, 7.85], "Zr91": [6.09, 0.3, 7.6], "Zr92": [0.67, 5.75, 0.69], "Zr93": [7.34, 8.83, 2.36], "Zr94": [0.93, 0.61, 4.47], "Zr95": [1.55, 3.49, 7.53], "Zr96": [9.26, 9.5, 5.44], "Zr97": [7.84, 6.55, 7.5], "Zr98": [3.29, 3.73, 0.51], "Zr99": [2.96, 0.88, 6.88], "Zr100": [2.69, -0.08, 9.9], "Zr101": [9.7, 3.31, 5.79], "Zr102": [1.42, 8.63, 6.53], "Zr103": [9.01, 5.92, 2.86], "Zr104": [5.75, 6.85, 4.9], "Zr105": [2.85, 6.77, 3.14], "Zr106": [4.32, 9.78, 4.24], "Zr107": [0.25, 5.83, 4.84], "Re108": [3.67, 3.69, 4.51]}}, "gap_in_hse06_ev": 5.26, "gap_in_r2scan_ev": 4.09, "levels": [{"charges": "+3/+2", "above_valence_edge_in_hse06_ev": 1.84, "below_conduction_edge_in_hse06_ev": 3.41, "above_valence_edge_in_r2scan_ev": 1.23}, {"charges": "+2/+1", "above_valence_edge_in_hse06_ev": 2.71, "below_conduction_edge_in_hse06_ev": 2.55, "above_valence_edge_in_r2scan_ev": 2.01}, {"charges": "+1/0", "above_valence_edge_in_hse06_ev": 2.75, "below_conduction_edge_in_hse06_ev": 2.51, "above_valence_edge_in_r2scan_ev": 2.09}, {"charges": "0/−1", "above_valence_edge_in_hse06_ev": 4.12, "below_conduction_edge_in_hse06_ev": 1.14, "above_valence_edge_in_r2scan_ev": 3.32}], "vertical_levels": [{"from_charge": "+3", "to_charge": "+2", "above_valence_edge_in_hse06_ev": 3.08, "below_conduction_edge_in_hse06_ev": 2.17}, {"from_charge": "+2", "to_charge": "+3", "above_valence_edge_in_hse06_ev": 0.62, "below_conduction_edge_in_hse06_ev": 4.64}, {"from_charge": "+2", "to_charge": "+1", "above_valence_edge_in_hse06_ev": 3.78, "below_conduction_edge_in_hse06_ev": 1.47}, {"from_charge": "+1", "to_charge": "+2", "above_valence_edge_in_hse06_ev": 1.47, "below_conduction_edge_in_hse06_ev": 3.79}, {"from_charge": "+1", "to_charge": "0", "above_valence_edge_in_hse06_ev": 3.98, "below_conduction_edge_in_hse06_ev": 1.28}, {"from_charge": "0", "to_charge": "+1", "above_valence_edge_in_hse06_ev": 1.61, "below_conduction_edge_in_hse06_ev": 3.65}, {"from_charge": "0", "to_charge": "−1", "above_valence_edge_in_hse06_ev": 5.15, "below_conduction_edge_in_hse06_ev": 0.11}, {"from_charge": "−1", "to_charge": "0", "above_valence_edge_in_hse06_ev": 2.75, "below_conduction_edge_in_hse06_ev": 2.51}], "u_by_charge_in_hse06_ev": {"+2": 0.86, "+1": 0.05, "0": 1.37}, "states_in_hse06": [{"charge": "+3", "unpaired_electrons": 0, "lowest_of_the_charges_tried_at_fermi_levels": "below 1.84 eV", "formation_energy_in_r2scan_ev": 2.35, "correction_included_in_hse06_ev": 0.56, "bonds_of_the_added_Re": "O at 1.70, O at 1.78, O at 1.84, O at 1.85, O at 2.05, O at 2.15 Å", "unpaired_electrons_tried_in_either_method": [0], "starts": {"HSE06": 1, "r²SCAN": 9}, "largest_force_ev_per_angstrom": 0.019, "relaxed_positions_of_atoms_that_moved_over_0.15_angstrom": {"O2": [0.35, 4.51, 8.83], "O3": [3.02, 2.83, 3.66], "O6": [5.44, 3.11, 4.69], "O7": [5.47, 0.21, 3.27], "O8": [6.26, 8.86, 4.22], "O11": [0.61, 1.04, 2.23], "O13": [2.54, 1.43, 0.31], "O15": [4.62, 7.3, 9.74], "O16": [3.33, 3.08, 6.25], "O20": [2.62, 5.19, 1.68], "O24": [10.36, 2.58, 7.61], "O36": [2.43, 5.17, 4.59], "O47": [3.96, 7.83, 4.49], "O48": [4.34, 9.68, 10.89], "O49": [1.8, 1.81, 8.4], "O50": [11.15, 10.19, 3.92], "O52": [3.2, 10.64, 2.81], "O59": [1.38, 1.62, 5.81], "O64": [6.61, 10.12, 0.79], "O69": [4.61, 2.36, 1.51], "O72": [5.17, 4.74, 0.31], "Zr75": [6.95, 1.22, 4.29], "Zr80": [4.32, 0.49, 1.58], "Zr94": [1.15, 0.56, 4.11], "Zr98": [3.35, 3.53, 0.49], "Zr99": [2.87, 0.75, 6.87], "Re108": [3.78, 3.9, 4.73]}}, {"charge": "+2", "unpaired_electrons": 1, "carriers": "on or beside the defect", "lowest_of_the_charges_tried_at_fermi_levels": "above 1.84 eV and below 2.71 eV", "formation_energy_in_r2scan_ev": 3.59, "correction_included_in_hse06_ev": 0.26, "bonds_of_the_added_Re": "O at 1.70, O at 1.91, O at 1.94, O at 1.98, O at 2.02, O at 2.10 Å", "atoms_with_most_spin": [{"atom": "Re108", "spin": 0.73}], "unpaired_electrons_tried_in_either_method": [1], "starts": {"HSE06": 1, "r²SCAN": 13}, "largest_force_ev_per_angstrom": 0.019, "relaxed_positions_of_atoms_that_moved_over_0.15_angstrom": {"O3": [2.93, 2.83, 3.71], "O4": [1.9, 10.29, 7.67], "O7": [5.5, 0.13, 3.24], "O8": [6.27, 8.84, 4.25], "O11": [0.6, 1.04, 2.21], "O13": [2.55, 1.43, 0.28], "O15": [4.62, 7.29, 9.74], "O16": [3.34, 3.0, 6.32], "O20": [2.63, 5.21, 1.64], "O24": [10.31, 2.55, 7.62], "O36": [2.3, 5.22, 4.56], "O47": [3.95, 7.81, 4.48], "O48": [4.35, 9.68, 10.86], "O49": [1.8, 1.81, 8.42], "O50": [11.16, 10.21, 3.9], "O52": [3.21, 10.65, 2.79], "O55": [4.7, 5.36, 3.49], "O59": [1.28, 1.58, 5.86], "O64": [6.62, 10.12, 0.76], "O69": [4.59, 2.35, 1.55], "O72": [5.19, 4.72, 0.32], "Zr80": [4.33, 0.47, 1.56], "Zr94": [1.14, 0.59, 4.1], "Zr98": [3.35, 3.52, 0.49], "Re108": [3.78, 3.91, 4.7]}}, {"charge": "+1", "unpaired_electrons": 2, "carriers": "on or beside the defect", "lowest_of_the_charges_tried_at_fermi_levels": "above 2.71 eV and below 2.75 eV", "formation_energy_in_r2scan_ev": 5.6, "correction_included_in_hse06_ev": 0.05, "bonds_of_the_added_Re": "O at 1.83, O at 1.93, O at 1.96, O at 1.98, O at 2.05, O at 2.37 Å", "atoms_with_most_spin": [{"atom": "Re108", "spin": 1.44}, {"atom": "O3", "spin": 0.13, "from_the_added_atom_angstrom": 1.8, "bonds": "Re at 1.83, Zr at 2.25 Å"}, {"atom": "O16", "spin": 0.1, "from_the_added_atom_angstrom": 2.0, "bonds": "Re at 1.96, Zr at 2.13, Zr at 2.13 Å"}], "unpaired_electrons_tried_in_either_method": [0, 2], "starts": {"HSE06": 1, "r²SCAN": 16}, "largest_force_ev_per_angstrom": 0.036, "relaxed_positions_of_atoms_that_moved_over_0.15_angstrom": {"O3": [2.68, 2.45, 4.01], "O7": [5.5, 0.16, 3.26], "O8": [6.25, 8.82, 4.2], "O11": [0.61, 1.05, 2.21], "O13": [2.54, 1.42, 0.3], "O15": [4.61, 7.29, 9.72], "O20": [2.63, 5.19, 1.64], "O35": [2.56, 10.17, 5.2], "O36": [2.29, 5.14, 4.52], "O48": [4.34, 9.68, 10.85], "O50": [11.21, 10.27, 3.89], "O52": [3.24, 10.54, 2.7], "O59": [1.06, 1.44, 6.14], "O64": [6.61, 10.11, 0.78], "O69": [4.53, 2.37, 1.64], "O72": [5.19, 4.7, 0.34], "Zr80": [4.33, 0.46, 1.57], "Zr94": [1.18, 0.77, 4.14], "Zr98": [3.34, 3.51, 0.52], "Re108": [3.69, 3.77, 4.78]}}, {"charge": "0", "unpaired_electrons": 3, "carriers": "on or beside the defect", "lowest_of_the_charges_tried_at_fermi_levels": "above 2.75 eV and below 4.12 eV", "formation_energy_in_r2scan_ev": 7.68, "bonds_of_the_added_Re": "O at 1.98, O at 2.01, O at 2.02, O at 2.03, O at 2.04, O at 2.31 Å", "atoms_with_most_spin": [{"atom": "Re108", "spin": 2.25}, {"atom": "O3", "spin": 0.14, "from_the_added_atom_angstrom": 2.0, "bonds": "Zr at 1.98, Re at 2.01 Å"}, {"atom": "O36", "spin": 0.12, "from_the_added_atom_angstrom": 2.0, "bonds": "Re at 2.03, Zr at 2.10, Zr at 2.10 Å"}, {"atom": "O6", "spin": 0.11, "from_the_added_atom_angstrom": 2.0, "bonds": "Re at 2.02, Zr at 2.12, Zr at 2.12 Å"}], "unpaired_electrons_tried_in_either_method": [1, 3], "starts": {"HSE06": 1, "r²SCAN": 15}, "largest_force_ev_per_angstrom": 0.028, "relaxed_positions_of_atoms_that_moved_over_0.15_angstrom": {"O3": [2.63, 2.28, 4.08], "O4": [1.95, 10.27, 7.66], "O7": [5.52, 0.14, 3.23], "O8": [6.24, 8.82, 4.21], "O11": [0.6, 1.0, 2.2], "O13": [2.56, 1.42, 0.29], "O15": [4.6, 7.27, 9.69], "O20": [2.64, 5.21, 1.6], "O21": [10.41, 1.91, 4.48], "O35": [2.54, 10.24, 5.14], "O36": [2.19, 5.14, 4.45], "O47": [3.94, 7.82, 4.44], "O48": [4.37, 9.67, 10.78], "O52": [3.3, 10.38, 2.57], "O60": [2.95, 7.79, 7.28], "O64": [6.59, 10.1, 0.75], "O69": [4.53, 2.35, 1.65], "O72": [5.21, 4.67, 0.35], "Zr80": [4.37, 0.42, 1.52], "Zr85": [0.69, 6.46, 8.67], "Zr94": [1.21, 0.91, 4.15], "Zr98": [3.35, 3.49, 0.54], "Re108": [3.7, 3.82, 4.8]}}, {"charge": "−1", "unpaired_electrons": 2, "carriers": "on or beside the defect", "lowest_of_the_charges_tried_at_fermi_levels": "above 4.12 eV", "formation_energy_in_r2scan_ev": 11.0, "correction_included_in_hse06_ev": 0.09, "bonds_of_the_added_Re": "O at 1.96, O at 1.99, O at 2.01, O at 2.07, O at 2.12 Å", "atoms_with_most_spin": [{"atom": "Re108", "spin": 1.55}, {"atom": "O3", "spin": 0.16, "from_the_added_atom_angstrom": 2.0, "bonds": "Re at 1.96, Zr at 1.97 Å"}], "other_minima": [{"uncorrected_energy_over_this_in_hse06_ev": 0.39, "unpaired_electrons": 2}, {"uncorrected_energy_over_this_in_hse06_ev": 0.52, "unpaired_electrons": 4}], "unpaired_electrons_tried_in_either_method": [0, 2, 4], "starts": {"HSE06": 3, "r²SCAN": 17}, "largest_force_ev_per_angstrom": 0.034, "relaxed_positions_of_atoms_that_moved_over_0.15_angstrom": {"O3": [2.56, 2.19, 4.23], "O6": [5.36, 2.76, 5.0], "O7": [5.49, 0.16, 3.25], "O10": [4.17, 2.99, 9.83], "O11": [0.56, 1.02, 2.26], "O13": [2.53, 1.42, 0.34], "O15": [4.6, 7.3, 9.69], "O16": [3.53, 2.75, 6.77], "O20": [2.67, 5.23, 1.6], "O24": [10.05, 2.49, 7.71], "O35": [2.49, 10.2, 5.17], "O48": [4.37, 9.69, 10.79], "O52": [3.28, 10.37, 2.57], "O60": [2.95, 7.81, 7.28], "O64": [6.6, 10.11, 0.75], "O69": [4.5, 2.36, 1.69], "O72": [5.2, 4.68, 0.35], "Zr80": [4.34, 0.43, 1.55], "Zr85": [0.7, 6.4, 8.67], "Zr94": [1.12, 0.85, 4.23], "Zr95": [1.69, 3.51, 7.41], "Zr98": [3.35, 3.5, 0.56], "Re108": [3.47, 3.73, 5.04]}}]}